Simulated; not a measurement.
{"formula": "ZrNb2Mn9", "space_group": "R-3m", "property": "magnetocrystalline anisotropy and orbital moments", "method": {"name": "r²SCAN with spin–orbit coupling, in the projected form, by second variation, summed by tetrahedra, without the spins' canting", "program": "dft", "known_error": "On 20 ferromagnetic metals in our tests, given their measured structures and orders, it had the measured easy direction for 16 and the anisotropy constant within a factor of two for 10, but another order can reverse its sign. r²SCAN has no unique form for spins that can tilt. On 60 random magnets with small cells, in the DFT code but with smearing, older PAW data and coarser k-meshes, the spin–orbit part in its multicollinear form, which we trust less, differed from the projected form's by a median of 21%, and had the other sign for 6."}, "notes": ["The anisotropy is for 0 K, and includes the dipolar energy. We haven't tested the orbital moments against measurements.", "The remaining notes are on the crystal's structure and ground state.", "r²SCAN can give a metal moments that are too large, or that the real one lacks, and can choose the wrong order.", "r²SCAN's large moments on Mn made several metals' volumes over 5% too large in our tests."], "caution": "The crystal's structure or ground state is in some doubt; see the notes after the results.", "structure": {"cell": {"a": 5.054, "c": 24.321}, "sites": [["Zr", "3a", 0, 0, 0], ["Nb", "6c", 0, 0, 0.1419], ["Mn", "3b", 0, 0, 0.5], ["Mn", "6c", 0, 0, 0.3368], ["Mn", "18h", 0.1619, 0.8381, 0.2472]], "relaxed_in": "r²SCAN", "starting_structure": "a calculated one from the Alexandria database"}, "values": {"anisotropy_constant_MJ_per_m3": 0.53, "anisotropy_energy_meV_per_magnetic_atom": 0.066, "easy_axis": "[0.50 1 0.05]", "hard_axis": "a", "direction_is_clear_of_the_k_point_error": true, "orbital_moments_μB": {"spins along [0.50 1 0.05]": {"Nb": -0.005, "Mn1": 0.009, "Mn2": 0.008, "Mn3": 0.004}, "spins along [0.50 1 −0.69]": {"Nb": -0.006, "Mn1": 0.009, "Mn2": 0.005, "Mn3": 0.006}}}, "ground_state": {"method": "r²SCAN", "program": "dft", "energy_above_hull_meV_per_atom": null, "magnetic_order": "antiferromagnetic"}, "notes_on_the_results": {"notes": ["In the calculated order, spins are opposed in 2/3 of the Mn3–Mn3 pairs at 2.45 Å and in all of the Mn1–Mn3 pairs at 2.47 Å. An element's sites are numbered as they come in the structure. The real crystal's pattern can be another.", "Spin–orbit coupling is added to the collinear state by second variation. In r²SCAN the spin moments within atomic spheres are Nb ±0.25; Mn1 ±2.76; Mn2 ±3.29; Mn3 ±3.11 and ±2.99 μB.", "The easiest direction is [0.50 1 0.05]. Spins along [0.50 1 −0.69] cost 0.066 meV per magnetic atom more, and along a, the hardest, 0.074. The barrier between the first two is K = 0.53 MJ/m³, to within about 0.01 from the k-points and how they are summed. The order has less symmetry than the crystal, and this is for the domain whose spins are reversed by the shortest step along [110] and kept by that along a.", "In meV per magnetic atom, the energy along [0.50 1 −0.69] less that along [0.50 1 0.05] is made of +0.0311 from spin–orbit coupling in second variation with smearing, +0.0033 from removing the smearing and +0.0318 from the dipolar fields between the atoms (without a sample's shape). Half the change in each element's spin–orbit energy is Zr +0.0216, Nb +0.0003, Mn +0.0081. That splits what two elements cause together equally between them, and would add up to the first part if second order were exact.", "Orbital moments are means over a site's atoms, projected on orthogonalised (Löwdin) atomic orbitals, in second variation, and positive where parallel to the atom's spin.", "The dipolar part is summed over the spin density of the run without spin–orbit coupling. It leaves out each atom's field on itself, taking an atom to be all the points that lie nearest to it. With touching spheres as the atoms, it would be +0.0315 meV per magnetic atom, in place of +0.0318.", "In its projected form, r²SCAN sees the spin density only along the direction that is being tested, so a tilt of the spins away from that direction has no exchange field. Symmetry lets the spins cant when they lie along some of these directions. The projected form leaves out the energy of that canting, which can exceed the whole anisotropy, and reverse its sign.", "The finest k-mesh has 1,024 points. The directions' energies are summed on it by tetrahedra, which have no smearing but converge more slowly with the k-mesh. The density, the spin and orbital moments and the elements' shares have a Gaussian smearing of 0.1 eV. The PAW data and the cutoff, of 528 eV, are the defaults of the DFT code.", "The remaining notes are on the crystal's structure and ground state.", "In its magnetic order, a distortion strains the crystal by up to 1.1% and shifts atoms by up to 0.09 Å, which is averaged out in the structure that is given.", "The energy above the hull isn't given."]}, "run_times": {"this_property": ["r²SCAN single point (24 atoms, 128 k-points, spin-polarised): 69 s on 16 vCPUs (Intel Xeon).", "NumPy and SciPy, dipolar sum over the spin density: 9 s on 16 vCPUs (Intel Xeon).", "r²SCAN single point with force-theorem magnetic anisotropy, continued from the converged state, 2 runs (24 atoms, 128 k-points, spin-polarised): 2.4 min and 9.1 min (1,024-point k-mesh for the non-self-consistent bands) on 16 vCPUs (Intel Xeon).", "Together these used 3.4 vCPU-hours."]}}